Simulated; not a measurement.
{"formula": "SrCo2In5", "space_group": "Immm", "property": "relaxed structure and formation energy", "method": {"name": "r²SCAN", "program": "dft", "known_error": "On magnetic metals in our tests, it missed measured formation enthalpies by 0.08 eV per atom and volumes by 2% on average. Its competing phases and elements may have used any of our builds. Put on one zero, their energies agreed within 0.13 meV per atom in nine of ten, but about one magnetic run in fifty ended in another state."}, "notes": ["A learned potential took the relaxation's first steps, and DFT finished it. No distortion of lower symmetry was looked for, except any that an order of spins or orbitals brings, so the crystal may be unstable against one.", "The hull is built from a list of measured and predicted phases of these elements, in the same method. Most of those were relaxed by a learned potential and then loosely by DFT, which in a few left the potential's cell as it was.", "In our tests the cohesive energies of 22 transition metals missed by 0.4 eV per atom on average, and a compound carries its elements' errors in proportion.", "The states at the Fermi level are averaged over about 0.1 eV.", "A label such as In1 counts that element's sites, in the structure's order.", "Our list of phases has no other structure of this formula, so none was compared.", "r²SCAN puts the magnetic metals Cr, Fe and Co too low in energy beside many of their compounds, so one that has been made can seem unstable, most of all where that element is among its competing phases. In our tests, the formation energies of CoSb, Co₂P, Zr₂Co, HfCo₂, FeGe, FeSi and Cr₃Si lay about 0.1 to 0.2 eV per atom above measured ones, but those of Pt's alloys with Cr or Fe (CrPt₃, FePt, FePt₃ and Fe₃Pt) lay about as far below.", "r²SCAN can give a metal moments that are too large, or that the real one lacks, and can choose the wrong order."], "caution": "Some of these results are doubtful; see the notes after them.", "structure": {"cell": {"a": 4.314, "b": 7.802, "c": 10.802}, "sites": [["Sr", "2a", 0, 0, 0], ["Co", "4j", 0.5, 0, 0.263], ["In", "2d", 0.5, 0, 0.5], ["In", "8l", 0, 0.1969, 0.3435]], "relaxed_in": "r²SCAN", "before_relaxation": {"source": "a guess, made by putting other elements into a known structure and scaling its cell", "space_group": "Immm", "cell": {"a": 4.133, "b": 7.811, "c": 10.727}, "sites": [["Sr", "2a", 0, 0, 0], ["Co", "4j", 0.5, 0, 0.2634], ["In", "2d", 0.5, 0, 0.5], ["In", "8l", 0, 0.2011, 0.3471]]}}, "values": {"formation_energy_eV_per_atom": -0.123, "energy_above_hull_meV_per_atom": 134, "cohesive_energy_eV_per_atom": 3.03, "band_gap_eV": 0.0, "states_at_fermi_level_per_eV_per_atom": 0.29, "unenhanced_sommerfeld_coefficient_mJ_per_K2_per_mol_of_atoms": 0.67, "density_g_per_cm3": 7.12, "volume_Å3_per_atom": 22.72, "magnetic_order": "antiferromagnetic", "kind_of_order_is_decided_in_this_method": true, "net_moment_μB_per_formula_unit": 0.0, "dimensions_of_bonding": 3, "is_polar": false, "nearest_neighbours_Å": {"Co–In": 2.56, "Sr–Co": 3.57}, "neighbours": {"Sr": "4 Co at 3.57 Å, 14 In (8 at 3.62, 2 at 3.90 and 4 at 4.02 Å) and 2 Sr at 4.31 Å", "Co": "7 In (1 at 2.56, 2 at 2.63 and 4 at 2.79 Å) and 2 Sr at 3.57 Å", "In1": "2 Co at 2.56 Å (180° apart), 8 In at 3.14 Å and 2 Sr at 3.90 Å", "In2": "3 Co (1 at 2.63 and 2 at 2.79 Å), 6 In (3 at 3.07, 2 at 3.14 and 1 at 3.38 Å) and 3 Sr (2 at 3.62 and 1 at 4.02 Å)"}, "lowest_mixture_of_other_formulas": [{"formula": "SrIn6", "space_group": "P4/nbm", "share_of_atoms": 0.438, "formation_energy_eV_per_atom": -0.297, "structure_is_from": "Alexandria"}, {"formula": "SrIn4", "space_group": "I4/mmm", "share_of_atoms": 0.312, "formation_energy_eV_per_atom": -0.407, "structure_is_from": "the Materials Project"}, {"formula": "Co", "share_of_atoms": 0.25}], "energy_above_that_mixture_meV_per_atom": 134}, "notes_on_the_results": {"notes": ["The formation energy is relative to fcc Sr (ferromagnetic in r²SCAN, unlike the real metal; the moments lower that metal by about 8 meV per Sr atom), ferromagnetic fcc Co (lower in r²SCAN than its usual form) and tetragonal In.", "In its magnetic order, a distortion strains the crystal by up to 0.3% and shifts atoms by up to 0.01 Å, which is averaged out in the structure that is given.", "Its electrons could fill whole bands, but these overlap the next by at least 1.39 eV."]}, "run_times": {"relaxation_and_ground_state": ["The learned potential PET-OMat, first guess at the structure, which DFT may not use (8 atoms): 9 s on 4 vCPUs (AMD EPYC).", "r²SCAN single point, 6 runs (8 atoms): from 12 s (288 k-points, light settings) to 40 s (288 k-points, spin-polarised, light settings) on 4 vCPUs (AMD EPYC), summing to 2.6 min.", "r²SCAN single point, 14 runs (spin-polarised): from 10 s (16 atoms, 144 k-points, light settings) to 92 s (32 atoms, 144 k-points, light settings) on 16 vCPUs (AMD EPYC), summing to 6.6 min.", "r²SCAN relaxation, 2 runs (spin-polarised): 21 s (8 atoms, 288 k-points, 5 steps) and 65 s (16 atoms, 135 k-points, 8 steps) on 16 vCPUs (AMD EPYC).", "r²SCAN relaxation, 2 runs (16 atoms, spin-polarised): 9.4 min (288 k-points, 6 steps) and 10 min (135 k-points, 9 steps) on 32 vCPUs (AMD EPYC).", "r²SCAN single point (16 atoms, 288 k-points, spin-polarised): 5.3 min on 16 vCPUs (AMD EPYC).", "r²SCAN single point with band energies (16 atoms, 288 k-points, bands at 177 k-points, spin-polarised): 88 s on 16 vCPUs (AMD EPYC).", "Together these used 15 vCPU-hours."]}}